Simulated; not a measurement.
{"formula": "Zr4PdGe", "space_group": "P4/mcc", "property": "Bader charges", "method": {"name": "r²SCAN, with Bader's analysis of the density", "program": "our DFT code", "known_error": "In our tests on over 100 crystals, our DFT code's and VASP's mean charges of an element differed by 0.01 e in the median, and by about 0.3 e at most, in perchlorates, where our DFT code's match a calculation with all the electrons."}, "notes": ["A Bader charge is not an oxidation state: in a salt it's usually smaller, and in an alloy it also counts how the atoms share the space.", "Our own script averages the atoms' charges, and gives any maximum of the density on a bond between two like atoms of a non-metal or metalloid to those atoms.", "Electrons between the atoms, as in an electride, count as an atom's unless the density has a maximum there."], "caution": "The crystal's structure or ground state is in some doubt; see the notes after the results.", "values": {"mean_charges_e": {"Zr": 0.81, "Pd": -1.61, "Ge": -1.62}, "mean_basin_volumes_Å3": {"Zr": 19.0, "Pd": 22.6, "Ge": 22.5}}, "structure": {"cell": {"a": 6.68, "c": 5.428}, "sites": [["Zr", "8m", 0.1576, 0.3439, 0], ["Pd", "2a", 0, 0, 0.25], ["Ge", "2c", 0.5, 0.5, 0.25]], "relaxed_in": "r²SCAN", "starting_structure": "a calculated one from the Alexandria database"}, "ground_state": {"method": "r²SCAN", "program": "our DFT code", "energy_above_hull_meV_per_atom": 37, "magnetic_order": "antiferromagnetic", "kind_of_order_is_decided_in_this_method": false}, "notes_on_the_results": {"notes": ["The remaining notes are on the crystal's structure and ground state.", "The magnetic order is undecided, since the lowest states are too close to rank with confidence. DFT often gives a metal weak moments that the real one lacks, so this one's may not be real."]}, "run_times": {"this_property": ["Our DFT code, r²SCAN single point with Bader charges (24 atoms, 180 k-points, spin-polarised): 70 s on 16 vCPUs (AMD EPYC)."]}}